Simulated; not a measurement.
{"step": "CH3N(CH3)CH2CHNCH2* → CH3N(CH3)CH2CHNCH* + H*", "face": "NiAl(100)", "about": "Part of a network of reactions for the thermal atomic layer deposition of NiAl on itself. The slab was cut from the crystal at rev-vdW-DF2's lattice (a = 2.881 Å), and is 8.6 Å thick, with its lowest 57% of atoms held and Al outermost. In rev-vdW-DF2 its surface energy is 26% above that of the lowest face that was tried, (110), at chemical potentials midway between those of the film's equilibria with its two neighbouring solids. In rev-vdW-DF2's tests of this slab with Cl, CO and an adatom, a finer k-mesh than the energies' moved an energy of adsorption by up to 0.02 eV (1.4%), a wider cell (where the site was the same) by 0.007 eV (0.4%), and more held layers by 0.03 eV (1.9%), where the percentages are of those energies' mean size.", "method": "Plane-wave PAW DFT in our DFT code. rev-vdW-DF2 made the structures and vibrations, from starts that learned potentials proposed, and r²SCAN+rVV10, optB88-vdW and RPBE are single points on those structures. optB88-vdW is close kin to rev-vdW-DF2, so their agreement shows little, and RPBE has no dispersion, so it binds large fragments too weakly. A star marks what is adsorbed. Each fragment is alone in its cell on a clean face, where a film that grows is crowded and rough. Energies are electronic, with no zero-point energy unless they say so. The slab is Al48Ni36, with its lowest 48 atoms held, in a cell of 1.00 nm² by 25 Å, with a dipole correction. Its k-mesh is 2×2 shifted for structures and 3×3 shifted for energies, which are extrapolated from a Gaussian smearing of 0.2 eV. Each energy had a search for lower electronic states. rev-vdW-DF2's also tested for a magnet, and the other methods have spin only where it found one. Wavenumbers are with the slab held still, so by the reduced mass the stretch of a bond to one of its atoms is too low, by up to about half where that atom is much the lighter. Reactants and products are each at their lowest found, and apart, from runs that aren't among those timed here. Atoms count as bonded within 1.22 times the sum of their covalent radii plus 0.1 Å, and hollows of different stacking aren't told apart.", "search": "The learned potential PET-MAD began 18 scans and 40 guesses with the bonds half made, and refined the lowest, which it also tried at 24 other places. Another learned potential climbed from 32 copies of the lowest tops. DFT tried 1 of the lowest paths, and a lower one may exist. Moves between sites and conformers are taken to be faster than the step. One calculator jumped between all these structures, which is the likely cause of any warning on its trajectory's energy.", "known_errors": ["Against 15 barriers of small molecules on Ru, Rh, Ir and NiAl, derived from measurements (three are those of functionals that match molecular beams, one of them RPBE), the mean absolute error was 0.41 eV (46% of the mean size) in rev-vdW-DF2, 0.50 (55%) in r²SCAN+rVV10, 0.35 (39%) in optB88-vdW and 0.16 (18%) in RPBE. On average rev-vdW-DF2 put the 7 from the gas 0.56 eV (77%) too low, the 5 splittings on the surface 0.29 eV (31%) too low and the 3 recombinations 0.28 eV (22%) too high. In rev-vdW-DF2, 29 differences between them of over 0.2 eV (0.87 on average) were 58% off, and 86% had the right sign. So rev-vdW-DF2 missed our pass mark (0.2 eV and 25%, with differences under 50% off and 85% right in sign). RPBE met it. Trends between faces are barely tested. No measured case had a halogen, a precursor or a large ligand, or was on Mo or a silicide.", "A random 162 steps were searched again on PET-MAD alone, about three times as hard and from another seed. In rev-vdW-DF2 its top was over 0.1 eV lower (about 14% of a typical barrier) in 24, and that much higher in 11. Only 10 of the lower ones were converged saddles that lead to the products, and those were at most 0.5 eV lower.", "As a test of the program alone, VASP made r²SCAN+rVV10 single points on the same structures for 1099 steps of smaller fragments without spin. Its barriers differed from our DFT code's by a mean 0.004 eV (0.6% of their mean size), and by at most 0.03."], "outcome": "The top is a saddle that was converged on DFT's forces, with a negative curvature along its mode. DFT relaxations from its two sides gave the structures before and after it. Those could stop at 0.05 eV/Å, so either may be a shelf and no true minimum.", "top_above_the_reactants_eV": {"rev-vdW-DF2": 0.4, "r²SCAN+rVV10": 0.35, "optB88-vdW": 0.41, "RPBE": 0.48, "range": "0.13 eV, 32% of their mean size (0.06 eV without RPBE)"}, "reaction_energy_eV": {"rev-vdW-DF2": -0.1, "r²SCAN+rVV10": -0.09, "optB88-vdW": -0.15, "RPBE": -0.02, "range": "0.13 eV, of values near zero (0.06 eV without RPBE)", "signs": "too near zero to tell"}, "rates": {"about": "By transition-state theory, at kT/h over the highest in free energy of the top and the two sides, with no tunnelling, diffusion or count of equivalent paths. Where two fragments meet, a constant is per site, and is to be multiplied by both coverages. The adsorbate's atoms vibrate harmonically on a rigid slab, with imaginary modes and those under 50 cm⁻¹ raised to that, which understates the entropy of what is loosely bound.", "°C": [200, 300, 400], "forward": {"rev-vdW-DF2_zero_point_change_to_the_top_eV": -0.13, "rev-vdW-DF2_prefactor_over_the_top_at_300_°C_per_s": "4.4e+12", "log10_rate_constant_per_s": {"rev-vdW-DF2": [9.7, 10.2, 10.6], "r²SCAN+rVV10": [10.2, 10.7, 11.0], "optB88-vdW": [9.6, 10.2, 10.6], "RPBE": [8.8, 9.5, 10.0], "range": [1.4, 1.2, 1.0], "range_without_RPBE": [0.6, 0.5, 0.4]}}, "backward": {"rev-vdW-DF2_zero_point_change_to_the_top_eV": 0.02, "rev-vdW-DF2_prefactor_over_the_top_at_300_°C_per_s": "5.1e+12", "log10_rate_constant_per_s": {"rev-vdW-DF2": [7.2, 8.2, 8.9], "r²SCAN+rVV10": [7.8, 8.7, 9.3], "optB88-vdW": [6.6, 7.7, 8.4], "RPBE": [7.2, 8.2, 8.8], "range": [1.2, 1.0, 0.9], "range_without_RPBE": [1.2, 1.0, 0.9]}}}, "in_rev-vdW-DF2": {"apart": {"CH3N(CH3)CH2CHNCH2*": "C to 1 Al (×2); N to 1 Al (×2)", "CH3N(CH3)CH2CHNCH*": "C to 2 Al; N to 2 Al; C to 1 Al; N to 1 Al", "H*": "H to 1 Al"}, "along_the_path": {"before": {"eV_against_the_top_on_the_structures_mesh": -0.42, "parting_C1–H3_Å": 1.1, "bonded": "C to 1 Al (×2); N to 1 Al (×2)"}, "top": {"eV_against_the_top_on_the_structures_mesh": 0.0, "parting_C1–H3_Å": 1.65, "bonded": "C to 1 Al (×2); H to 1 Al; N to 1 Al (×2)"}, "after": {"eV_against_the_top_on_the_structures_mesh": -0.25, "parting_C1–H3_Å": 2.65, "bonded": "C to 1 Al (×2); H to 1 Al; N to 1 Al (×2)"}}, "at_the_top": {"bonds_to_the_slab_Å": {"C1–Al(s)": [2.06], "H3–Al(s)": [1.69], "N4–Al(s)": [1.94], "C5–Al(s)": [2.13], "N10–Al(s)": [2.16]}, "own_bonds_Å": {"C1–N4": 1.35, "N4–C5": 1.47, "C5–C7": 1.52, "C7–N10": 1.51, "N10–C11": 1.49, "N10–C15": 1.49}, "bader_charge_e": -2.4, "bader_charges_e": {"C1": -0.09, "N4": -1.38, "C5": -0.22, "C7": 0.27, "N10": -1.11, "C11": 0.27, "C15": 0.27}, "work_function_eV": {"clean": 4.22, "with_it": 3.18}, "largest_move_of_a_slab_atom_Å": 0.18, "wavenumbers_cm-1": "699i 87 130 155 188 224 229 277 286 327 342 385 405 436 472 482 516 624 760 816 836 867 913 940 994 1044 1059 1079 1132 1156 1200 1208 1262 1268 1304 1337 1380 1402 1415 1420 1426 1440 1446 1557 2866 2902 2908 2915 2923 2938 2983 2989 3014 3021", "structure_Å": "C1 0.00 0.00 1.80; H2 0.16 -0.41 2.81; H3 -0.36 -1.57 1.48; N4 -1.16 0.66 1.59; C5 -2.42 0.04 2.00; H6 -2.22 -0.78 2.72; C7 -3.40 1.05 2.57; H8 -3.15 2.06 2.18; H9 -3.32 1.12 3.68; N10 -4.86 0.82 2.26; C11 -5.27 -0.47 2.86; H12 -6.33 -0.65 2.65; H13 -4.68 -1.29 2.42; H14 -5.10 -0.45 3.95; C15 -5.64 1.89 2.93; H16 -5.35 2.87 2.53; H17 -6.71 1.74 2.74; H18 -5.46 1.87 4.02; Al(s) 1.16 0.10 0.11; Al(s) -0.46 -2.29 -0.04; Al(s) -1.26 1.67 -0.06; Al(s) -2.83 -0.71 0.05; Al(s) -5.18 0.90 0.12"}}, "run_times": ["a search for a fragment's poses with the learned potential PET-MAD (102 atoms): 644 s on 16 vCPUs (Intel Xeon).", "a search for a step's saddles with the learned potential PET-MAD (102 atoms): 554 s on 16 vCPUs (AMD EPYC).", "rev-vdW-DF2 search for a saddle and its ends in our DFT code, with the learned potential PET-MAD choosing the steps (102 atoms): 264 s on 16 vCPUs (AMD EPYC).", "rev-vdW-DF2 relaxation of a slab in our DFT code (84 atoms): 53 s on 16 vCPUs (Intel Xeon).", "rev-vdW-DF2 single point on a slab in our DFT code, with a search for lower electronic states, 3 runs (84 to 102 atoms): 25 to 812 s each on 16 vCPUs (AMD EPYC, Intel Xeon).", "r²SCAN+rVV10 single point on a slab in our DFT code, with a search for lower electronic states, 2 runs (84 to 102 atoms): 107 to 214 s each on 16 vCPUs (AMD EPYC, Intel Xeon).", "optB88-vdW single point on a slab in our DFT code, with a search for lower electronic states, 2 runs (84 to 102 atoms): 37 to 56 s each on 16 vCPUs (AMD EPYC, Intel Xeon).", "RPBE single point on a slab in our DFT code, with a search for lower electronic states, 2 runs (84 to 102 atoms): 58 to 126 s each on 16 vCPUs (Intel Xeon).", "searches for saddles and their ends with a learned potential, and not DFT (102 atoms): 22 s on one shared H100.", "rev-vdW-DF2 force constants of an adsorbate by finite differences in our DFT code, 3 runs (102 atoms): 413 to 603 s each on 16 vCPUs (AMD EPYC, Intel Xeon)."]}